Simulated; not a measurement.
{"formula": "Li3Ta12O31", "space_group": "Pm", "property": "plasma frequency and Fermi velocity", "method": {"name": "r²SCAN", "program": "The DFT code and BoltzTraP2 26.3.1", "known_error": "In our tests on 28 metals, its plasma frequencies missed the measured ones by 13% in the median and were mostly too high, most of all in the magnets Fe and FeSn, at 1.7 and 2.6 times the measured."}, "caution": "Some of these results are doubtful; see the notes after them.", "values": {"plasma_frequency_eV": null, "rms_fermi_velocity_1e5_m_per_s": null, "resistivity_times_mean_free_path_1e-16_ohm_m2": null}, "structure": {"cell": {"a": 9.002, "b": 3.871, "c": 16.89, "beta": 90.16}, "sites": [["Li", "1a", 0, 0, 0], ["Li", "1a", 0.1848, 0, 0.6062], ["Li", "1a", 0.3103, 0, 0.2753], ["Ta", "1b", 0.2026, 0.5, 0.3894], ["Ta", "1b", 0.3437, 0.5, 0.6963], ["Ta", "1b", 0.3394, 0.5, 0.0792], ["Ta", "1b", 0.4687, 0.5, 0.889], ["Ta", "1b", 0.5459, 0.5, 0.5056], ["Ta", "1b", 0.5528, 0.5, 0.2679], ["Ta", "1b", 0.7561, 0.5, 0.771], ["Ta", "1b", 0.7574, 0.5, 1.0092], ["Ta", "1b", 0.8368, 0.5, 0.3864], ["Ta", "1b", 0.952, 0.5, 0.5753], ["Ta", "1b", 0.9687, 0.5, 0.1982], ["Ta", "1b", 1.1066, 0.5, 0.8857], ["O", "1a", 0.2041, 0, 0.378], ["O", "1a", 0.3183, 0, 0.6964], ["O", "1a", 0.326, 0, 0.0715], ["O", "1a", 0.4711, 0, 0.8835], ["O", "1a", 0.5581, 0, 0.5089], ["O", "1b", 0.8121, 0.5, 0.664], ["O", "1a", 0.7772, 0, 1.001], ["O", "1a", 0.8437, 0, 0.39], ["O", "1a", 0.9791, 0, 0.1988], ["O", "1a", 0.977, 0, 0.5822], ["O", "1a", 1.0989, 0, 0.8937], ["O", "1b", 0.1564, 0.5, 0.1396], ["O", "1b", 0.1609, 0.5, 0.6277], ["O", "1b", 0.2815, 0.5, 0.8127], ["O", "1b", 0.2849, 0.5, 0.9603], ["O", "1b", 0.3417, 0.5, 0.4728], ["O", "1b", 0.3378, 0.5, 0.2998], ["O", "1b", 0.4857, 0.5, 0.616], ["O", "1b", 0.4875, 0.5, 0.1593], ["O", "1b", 0.5391, 0.5, 0.7669], ["O", "1b", 0.5402, 0.5, 1.0055], ["O", "1a", 0.5323, 0, 0.2704], ["O", "1b", 0.7017, 0.5, 0.8854], ["O", "1b", 0.7696, 0.5, 0.2683], ["O", "1b", 0.6092, 0.5, 0.3874], ["O", "1b", 0.774, 0.5, 0.5073], ["O", "1b", 0.8182, 0.5, 0.1158], ["O", "1b", 0.9563, 0.5, 0.8041], ["O", "1b", 0.9741, 0.5, 0.9768], ["O", "1b", 1.0226, 0.5, 0.3136], ["O", "1b", 1.0282, 0.5, 0.4635]], "relaxed_in": "r²SCAN", "starting_structure": "a calculated one from the Materials Project"}, "ground_state": {"method": "r²SCAN", "program": "dft", "energy_above_hull_meV_per_atom": 60, "magnetic_order": "none"}, "notes_on_the_results": {"notes": ["BoltzTraP2 interpolated the bands from 261 irreducible k-points. The sums over the Fermi surface are at 300 K, without spin–orbit coupling. The plasma frequency is Drude's, unscreened. All electrons are taken to have one mean free path λ, which isn't calculated. Correlations that make electrons heavier are left out. The figures below failed a check, so they are only a guide, and aren't given as values.", "The plasma frequency is 2.08 eV along b, 0.01 along a and 0.00 along c, with a root mean square of 1.20. The root-mean-square velocity is 8.69 × 10⁵ m/s. On their own k-mesh, these sums have 0.009 states per eV and atom at the Fermi level.", "The resistivity times λ is 98.1 × 10⁻¹⁶ Ω m² along b, over 100000 along a and over 100000 along c, with a harmonic mean of 294. A product of over 999 isn't given as a value, since it is only rough, and the k-mesh's noise can make it far too low.", "With under 0.02 states per eV and atom at the Fermi level the sums are unsure, since the k-meshes may miss or misjudge such small pockets of carriers.", "A plasma frequency under 0.2 eV may be mostly the k-mesh's noise."]}, "run_times": {"this_property": ["r²SCAN single point with band energies, 5 runs (46 atoms, 84 k-points): from 59 s (bands at 44 k-points) to 4.4 min (bands at 320 k-points) on 16 vCPUs (AMD EPYC), summing to 14 min.", "BoltzTraP2, band interpolation and Boltzmann transport, 3 runs (46 atoms, 1 band): from 2 s (44 irreducible k-points) to 2 s (261 irreducible k-points) on 4 vCPUs (AMD EPYC), summing to 6 s.", "Together these used 3.8 vCPU-hours."]}}